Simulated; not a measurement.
{"formula": "Zr3CN2", "space_group": "Immm", "property": "band gap", "method": {"name": "HSE06, without phonons or spin–orbit coupling", "program": "dft", "known_error": "In our tests HSE06 closed several narrow gaps, of up to 0.3 eV, and an optical one of 0.75 eV. A zero can also be false where the real crystal has a lower symmetry."}, "notes": ["The calculation keeps the crystal's symmetry, so it could miss a gap that needs orbitals or charges to order, or atoms to pair."], "values": {"band_gap_eV": 0.0}, "structure": {"cell": {"a": 3.273, "b": 4.622, "c": 9.837}, "sites": [["Zr", "2a", 0, 0, 0], ["Zr", "4i", 0, 0, 0.3359], ["C", "2d", 0.5, 0, 0.5], ["N", "4j", 0.5, 0, 0.1656]], "relaxed_in": "r²SCAN", "starting_structure": "a calculated one from the Alexandria database"}, "ground_state": {"method": "r²SCAN", "program": "dft", "energy_above_hull_meV_per_atom": 0, "band_gap_eV": 0.0, "magnetic_order": "none"}, "run_times": {"this_property": ["HSE06 single point with band energies (6 atoms, 243 k-points, bands at 9 k-points): 91 s on 16 vCPUs (AMD EPYC)."]}}